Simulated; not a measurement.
{"formula": "Cs2PbZr3O8", "space_group": "R3m", "property": "spin–orbit splittings at the band edges", "method": {"name": "r²SCAN with spin–orbit coupling", "program": "dft", "known_error": "In our tests on 11 semiconductors with no atom heavier than tellurium, r²SCAN's split-off energies were typically 5% under the measured ones (in Carrier and Wei, arXiv:cond-mat/0403409), while its gaps are usually too narrow, and its spin splittings have had only one test against measurement (Sakano et al., arXiv:1205.3005)."}, "notes": ["The bands, and so the gap, were made self-consistent with spin–orbit coupling, with no atom moved.", "Coordinates of k are in the reciprocal axes of the conventional cell.", "The remaining notes are on the crystal's structure and ground state.", "The gap in r²SCAN is typically 20 to 30% too narrow, by our tests.", "With spin–orbit coupling a gap in r²SCAN is usually too narrow, so it needn't be nearer the real one than the gap without."], "structure": {"cell": {"a": 6.518, "c": 21.734}, "sites": [["Cs", "3a", 0, 0, 0], ["Cs", "3a", 0, 0, 0.3652], ["Pb", "3a", 0, 0, 0.5961], ["Zr", "9b", 0.1697, 0.8303, 0.8312], ["O", "3a", 0, 0, 0.2174], ["O", "3a", 0, 0, 0.7872], ["O", "9b", 0.1468, 0.8532, 0.1177], ["O", "9b", 0.176, 0.824, 0.5508]], "relaxed_in": "r²SCAN", "starting_structure": "a calculated one from the Alexandria database"}, "values": {"r²SCAN_gap_without_the_coupling_eV": 3.96, "r²SCAN_gap_with_the_coupling_eV": 3.8, "valence_top_at": "zone-boundary point k = (0, 0.5, 1)", "conduction_bottom_at": "zone-boundary point k = (0, 0, 1.5)", "valence_spin_splitting_meV": 0, "valence_spin_splitting_coefficient_α_eV_Å": "under 0.05", "conduction_spin_splitting_meV": 0, "conduction_spin_splitting_coefficient_α_eV_Å": 0.06}, "ground_state": {"method": "r²SCAN", "program": "dft", "energy_above_hull_meV_per_atom": 50, "magnetic_order": "none"}, "notes_on_the_results": {"notes": ["Without the coupling, neither edge is a threefold level that lies clear of the other bands, so no split-off energy is given.", "Spins at the valence edge: the band's two branches lie within 1 meV of each other. Near the zone-boundary point k = (0, 0.5, 1) they have no splitting that is linear in k, or one with a coefficient under 0.05 eV Å. The fit gives about 0.047, which is too small to be resolved here.", "Spins at the conduction edge: the band's two branches lie within 1 meV of each other. Near the zone-boundary point k = (0, 0, 1.5) they part by 2αk, with a linear coefficient α of 0.06 eV Å across [0 0 1] and next to nothing along it. The spins circle round the point at right angles to k, in Rashba's pattern. Their component along any one axis makes up at most 50% of their squared length, with each direction of k weighted by its splitting squared. Rashba's pattern makes up 100% of the spins' squared length, with the same weights."]}, "run_times": {"this_property": ["r²SCAN+SOC single point with band energies (14 atoms, 50 k-points, with a search for the band edges over many further k-points): 49 s on 16 vCPUs (Intel Xeon)."]}}